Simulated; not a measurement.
{"formula": "MgRhIrSn", "space_group": "F-43m", "property": "Bader charges", "method": {"name": "r²SCAN, with Bader's analysis of the density", "program": "our DFT code", "known_error": "In our tests on over 100 crystals, our DFT code's and VASP's mean charges of an element differed by 0.01 e in the median, and by about 0.3 e at most, in perchlorates, where our DFT code's match a calculation with all the electrons."}, "notes": ["A Bader charge is not an oxidation state: in a salt it's usually smaller, and in an alloy it also counts how the atoms share the space.", "Our own script averages the atoms' charges, and gives any maximum of the density on a bond between two like atoms of a non-metal or metalloid to those atoms.", "Electrons between the atoms, as in an electride, count as an atom's unless the density has a maximum there.", "The values leave out spin–orbit coupling."], "structure": {"cell": {"a": 6.298}, "sites": [["Mg", "4a", 0, 0, 0], ["Rh", "4c", 0.25, 0.25, 0.25], ["Ir", "4d", 0.75, 0.75, 0.75], ["Sn", "4b", 0.5, 0.5, 0.5]], "relaxed_in": "r²SCAN", "starting_structure": "a calculated one from the Open Quantum Materials Database"}, "values": {"mean_charges_e": {"Mg": 1.63, "Rh": -0.88, "Ir": -1.5, "Sn": 0.75}, "mean_basin_volumes_Å3": {"Mg": 5.0, "Rh": 19.2, "Ir": 23.0, "Sn": 15.3}}, "ground_state": {"method": "r²SCAN", "program": "our DFT code", "energy_above_hull_meV_per_atom": 1, "magnetic_order": "none"}, "run_times": {"this_property": ["Our DFT code, r²SCAN single point with Bader charges (4 atoms, 15×15×15 k-mesh): 12 s on 4 vCPUs (AMD EPYC)."]}}